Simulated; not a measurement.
{"formula": "Y4BiSb2As", "space_group": "P2/m", "property": "orbital make-up of the electronic states", "method": {"name": "r²SCAN+rVV10, with Löwdin's projections of the states", "program": "our DFT code", "known_error": "In our tests on 61 crystals, our DFT code and VASP agreed within 0.05 eV on a centre and 1 point on a share nine times in ten, but another choice of orbitals often changes a share by 10 to 60% of itself, and typically moves a centre by 0.1 eV, or by 0.3 for an early metal's d and 0.7 for a metal's p."}, "notes": ["Our DFT code projects the states on free atoms' orbitals, made orthogonal by Löwdin's method, and our own script averages over energy, so counts and shares are approximate.", "A shell's centre is the mean energy of the middle 80% of its filled states, over all its element's atoms, and its marks are the means around their 10% and 90% points. Its count includes its share of the bonds, so a formally empty shell has one too.", "Energies are from the Fermi level, and states are counted down to −17 eV. A shell may have gaps between its marks, so its centre is a mean and needn't be a level. Weight in a distant band can pull a mark far out, and the centre too.", "Densities of states are of both spins, and are converged to about 5%, except beside narrow peaks and in dips. Those at the Fermi level are averaged over about 0.1 eV, so beside a steep edge they take in its tail.", "The rest of the states lies in shells that aren't named, such as most elements' outer s, or in no orbital, as between the atoms. Most metals' empty p shells aren't projected on, so their neighbours' counts and shares take in part of that weight.", "The d shell of Y is wide enough to take in part of the neighbours' states, so its weight in the filled states and at the Fermi level can be too high.", "These states are calculated without spin–orbit coupling, which would split Bi 6p and Sb 5p."], "structure": {"cell": {"a": 7.487, "b": 4.32, "c": 7.507, "beta": 109.39}, "sites": [["Y", "2m", 0.2405, 0, 0.7373], ["Y", "2n", 0.2471, 0.5, 0.2593], ["Bi", "1a", 0, 0, 0], ["Sb", "1e", 0.5, 0.5, 0], ["Sb", "1g", 0.5, 0, 0.5], ["As", "1f", 0, 0.5, 0.5]], "relaxed_in": "r²SCAN+rVV10", "starting_structure": "a calculated one from the Alexandria database"}, "values": {"filled_shells": {"Y 4d": {"electrons_per_atom": 2.0, "centre_eV": null, "lower_mark_eV": null, "upper_mark_eV": -1.1}, "Bi 6s": {"electrons_per_atom": 1.6, "centre_eV": -10.89, "lower_mark_eV": -11.2, "upper_mark_eV": -10.0}, "Bi 6p": {"electrons_per_atom": 3.8, "centre_eV": -2.25, "lower_mark_eV": -3.7, "upper_mark_eV": -1.1}, "Sb 5s": {"electrons_per_atom": 1.5, "centre_eV": -9.14, "lower_mark_eV": -9.6, "upper_mark_eV": -8.2}, "Sb 5p": {"electrons_per_atom": 3.9, "centre_eV": -2.25, "lower_mark_eV": -3.7, "upper_mark_eV": -1.1}, "As 4s": {"electrons_per_atom": 1.6, "centre_eV": -10.55, "lower_mark_eV": -10.8, "upper_mark_eV": -10.0}, "As 4p": {"electrons_per_atom": 4.0, "centre_eV": -2.5, "lower_mark_eV": -3.7, "upper_mark_eV": -1.5}}, "states_at_the_fermi_level_per_eV_per_atom": 0.11, "mean_states_per_eV_per_atom_in_ranges_from_the_fermi_level": {"−1.5 to 0 eV": 0.39, "−0.3 to 0 eV": 0.094, "0 to 0.3 eV": 0.11, "0 to 1.5 eV": 0.27}, "shares_at_the_fermi_level_percent": {"Y 4d": 60, "Sb 5p": 20, "Bi 6p": 10, "As 4p": 7, "the rest": 3}, "states_at_the_fermi_level_per_eV_per_atom_of_its_element": {"Y 4d": 0.13, "Bi 6s": 0.0, "Bi 6p": 0.085, "Sb 5s": 0.0, "Sb 5p": 0.086, "As 4s": 0.0, "As 4p": 0.06}}, "ground_state": {"method": "r²SCAN+rVV10", "program": "our DFT code", "energy_above_hull_meV_per_atom": 33, "magnetic_order": "none"}, "notes_on_the_results": {"notes": ["Part of Y 4d lies far down, among the s bands, which pull its lower mark down to −8.0 eV, and can pull its centre too, which comes out at −2.58 eV, so neither is given as a value.", "Within 1.5 eV of the Fermi level the density of states, per eV and atom and averaged over about 0.1 eV, is highest (0.80) at the lower end of that range. Within 1.5 eV of the Fermi level it is lowest (0.089) at −0.05 eV."]}, "run_times": {"this_property": ["Our DFT code, r²SCAN+rVV10 single point with density of states (8 atoms, 200 k-points, 1,500-point k-mesh for the density of states): 35 s on 16 vCPUs (AMD EPYC)."]}}